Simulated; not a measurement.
{"formula": "Ca2SiO4", "space_group": "Pnma", "property": "point defect", "of": {"defect": "Cl on O's site", "site": ["O", "8d", 0.1623, 0.5555, 0.297]}, "method": {"name": "r²SCAN supercell at one k-point, searched from several starting structures in PBEsol, relaxed in VASP, given its energies by single points in our DFT code, corrected for its size, and set against HSE06's band edges, with VASP's changes of energy in a larger supercell of 280 atoms", "program": "VASP 6.6.1 for the supercells' structures, with our DFT code for their energies, our DFT code for the band edges and the permittivity, and pydefect 0.10.1 for the correction", "known_error": "Twenty donors' levels were 0.15 eV from measured ones on average, but the seven deeper than 0.1 eV were 0.4 off and the worst 1.4; formation energies were 0.5 eV off for Schottky and Frenkel pairs, nearly all in halides, and a like calculation of neutral oxygen vacancies was 0.8 eV off; those tests had no larger supercell. All those tests but the oxygen vacancies' had VASP's energies for the supercells, and not our DFT code's. The cells weren't relaxed again in our DFT code, which would usually change the energies only slightly. A capture's relaxation and emission peak are more sensitive to that."}, "notes": ["The remaining notes are on the crystal's structure and ground state.", "The gap in r²SCAN is typically 20 to 30% too narrow, by our tests."], "values": {"host_band_gap_eV": 5.93, "stable_charges": [1, -1], "transition_levels": [{"charges": "+1/-1", "above_valence_band_eV": 4.89, "below_conduction_band_eV": 1.04}], "formation_energy_with_fermi_level_at_valence_band_top_eV": {"+1": -2.09, "0": 3.11, "-1": 7.69}, "formation_energy_with_fermi_level_in_mid_gap_eV": 0.87, "growth_for_these_energies": {"favours_the_defect": "most", "chemical_potentials_from_elements_at_0_K_eV": {"Cl": -3.12, "O": -4.76}, "in_equilibrium_with": ["elemental Si", "solid Ca₃SiO₄Cl₂ from the Materials Project"]}, "capture_of_a_carrier": {"charge_before": -1, "captures": "hole", "zero_phonon_line_eV": 4.58, "relaxation_energy_eV": 1.47, "mean_phonon_energy_meV": 67, "huang_rhys_factor": 22.0, "classical_barrier_to_nonradiative_capture_eV": 1.65, "emission_peak_if_radiative_eV": 3.11, "emission_width_at_300_K_eV": 0.79}}, "structure": {"cell": {"a": 11.206, "b": 6.748, "c": 5.075}, "sites": [["Ca", "4a", 0, 0, 0], ["Ca", "4c", 0.2193, 0.25, 0.4903], ["Si", "4c", 0.4036, 0.25, 0.9272], ["O", "4c", 0.0391, 0.25, 0.7028], ["O", "4c", 0.4073, 0.25, 0.2475], ["O", "8d", 0.1623, 0.5555, 0.297]], "relaxed_in": "r²SCAN", "starting_structure": "a measured one from the Crystallography Open Database"}, "ground_state": {"method": "r²SCAN", "program": "our DFT code", "energy_above_hull_meV_per_atom": 0, "magnetic_order": "none"}, "notes_on_the_results": {"notes": ["Charges from +1 to −1 were calculated, in a supercell of 112 atoms whose images lie 12.2 Å apart. There, at one mean-value k-point, away from Γ, VASP relaxed 34 defect structures with PBEsol, and then, with r²SCAN, the best at each charge that the defect held. A relaxation stops, often at its first step in the second functional, once it is predicted to gain under 4 meV more in the first or 8 meV in the second, and that gain is counted. One that runs out of steps may have up to 50 meV left. The size correction (after Kumagai and Oba) uses a static permittivity of 7.2 to 8.1 by axis. Each of three sites of O had its own search through the charges. The numbers here are for the site O3, on which the defect costs least in r²SCAN, to within 0.05 eV, at a charge of −1.", "Aligned by the mean electrostatic potential, HSE06's valence-band top lies 0.79 eV below r²SCAN's, and its conduction-band bottom 0.34 eV above r²SCAN's, whose gap is 4.80 eV with the supercell's settings. Unless it is said below, a deep level stays put while those edges move, so its depth changes by that edge's shift.", "The formation energies and levels are from single points in our DFT code with r²SCAN, at the same k-point, on the structures that VASP relaxed: the perfect cell's and the defect's at charges of +1, 0 and −1. The elements' energies are our DFT code's too, as the chemical potentials are. The structures, the spins, the orbitals that decide which states count, the changes in the larger supercell and the relaxation that follows a capture are VASP's. So are r²SCAN's own gap and band edges above, and the energy by which the perfect crystal traps a carrier, which therefore compares only roughly with the energies here. Any other structure's energy is VASP's, plus the two codes' difference at the nearest of those charges.", "With r²SCAN, VASP also relaxed the states that are stable or nearly so in a larger supercell, of 280 atoms whose images lie 16.6 Å apart, and corrected them likewise. That changed their energies by −0.04 eV at +1, +0.01 eV at 0 and +0.01 eV at −1. The results include those changes, while the structures, the relaxation that follows a capture and any other state's energy are the first cell's. Counting from the valence-band top, the first cell alone gave (+1/−1) at 4.86 eV.", "The level (+1/−1) takes more than one electron at once (negative U), and there the charge 0 lies 0.31 eV higher.", "At a charge of +1, it has 1 Si at 2.19 Å and 3 Ca at 2.62 to 2.77 Å, where O had 1 Si at 1.64 Å and 3 Ca at 2.37 to 2.43 Å, and lies 0.3 Å off the site. At a charge of −1, it has 4 Ca at 2.52 to 2.86 Å, 5 O at 2.67 to 3.06 Å and 1 Si at 2.91 Å, where O had 1 Si at 1.64 Å and 3 Ca at 2.37 to 2.43 Å (of which 1 Ca is now 3.08 Å away and 1 Si is now 3.50 Å away), and lies 2.0 Å off the site.", "At a charge of −1 the defect can capture a hole from the valence-band top, which frees 4.58 eV. The atoms then move, by 3.7 amu^½ Å in mass-weighted distance, and give 1.47 eV to phonons, so the emission peaks at 3.11 eV. Of that relaxation, 0.38 eV is the correction for the cell's size, mostly for the ions' polarisation beyond it. The motion and its forces are only those within the cell. By the forces that set off that motion, the phonons' mean energy is 67 meV, and so the Huang–Rhys factor is 22. That makes the band 0.74 eV wide at half its height in the cold, and 0.79 eV at 300 K. The two states' parabolas cross 1.7 eV up, which is the classical barrier to capture without light. Any error in HSE06's gap passes into these energies. This capture is at the level (0/−1), 4.58 eV above the valence-band top and 1.35 eV below the conduction-band bottom. That isn't among the levels above, since the state at a charge of 0 misses being stable by 0.31 eV where it comes nearest. In that state, with one unpaired electron and 42% of the atoms' spin on one Si, it has 4 Ca at 2.55 to 3.02 Å, 3 O at 2.76 to 3.07 Å and 1 Si at 3.05 Å, where O had 1 Si at 1.64 Å and 3 Ca at 2.37 to 2.43 Å (of which 1 Si is now 3.20 Å away), and lies 1.5 Å off the site. Stiff modes rule the phonons' mean energy, so the Huang–Rhys factor is a lower bound. The hole is taken from its band's edge, though by this method it first traps itself in this crystal, by 0.75 eV, which would lower the zero-phonon line by as much. In our tests in GaN, this method's emission peaks were 0.15 to 0.9 eV too low.", "The levels on the other sites are only for information, and are from r²SCAN's energies in the first supercell, counted from HSE06's valence-band top. On O1 it costs 0.57 eV more in mid-gap, and has (+1/0) at 4.48 eV; (0/−1) at 4.65 eV. On O2 it costs 0.96 eV more in mid-gap, and has (+1/−1) at 5.58 eV.", "Cl₂ and O₂ are taken as no richer than at 1000 K and 1 bar, and all else is at 0 K. With the Fermi level less than 2.09 eV above the valence-band top its energy is below zero, so it would form until it had pushed the Fermi level back. The supercell's shape and volume were held, and the strain around this Cl reaches its images, so the formation energies may be too high or too low.", "At a charge of −1 it has moved so far that it is really an interstitial beside a vacancy. Only the nearest neighbours are listed, so longer bonds may be left out. An element's sites are numbered in the order in which the structure lists them. HSE06 often makes so wide a gap too narrow, by a few tenths of an eV or, in the widest, by over 2 eV, so levels may lie further from one edge or both than is given, and one just inside the true gap may be missed. The edges' error also passes into the formation energies of charged states, and of those with a shallow or localised carrier."]}, "run_times": {"this_property": ["Our DFT code, r²SCAN single point, 5 runs: from 14 s (28 atoms, 24 k-points) to 3.4 min (112 atoms, 1 k-point, spin-polarised) on 4 vCPUs, summing to 6.4 min.", "Our DFT code, HSE06 single point with band energies (28 atoms, 18 k-points, bands at 8 k-points): 2.5 min on 16 vCPUs (AMD EPYC).", "Our DFT code, r²SCAN single point with band energies (28 atoms, 64 k-points, bands at 4 k-points): 24 s on 4 vCPUs (AMD EPYC).", "Our DFT code, r²SCAN DFPT Γ-point phonons, permittivity and Born charges with their ground state (28 atoms, 24 k-points, further k-points of its own for the field's response): 63 s on 16 vCPUs (AMD EPYC).", "pydefect, finite-size charge corrections, 34 runs: 2 to 4 s each on 4 vCPUs (AMD EPYC), summing to 80 s.", "Its runs, timed or not, include those on the perfect crystal, and any on an element, but not those behind its hull of competing phases."]}}